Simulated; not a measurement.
{"material": "amorphous As₄₈Te₅₂", "nominal_atomic_percent": {"As": 48.0, "Te": 52.0}, "how_its_cells_were_made": "A learned potential (a NEP) cooled 6 melts of about 100 atoms (starting temperature 1200 K) at 0.7 K/ps, under 0.3 GPa, and another, PET-MAD, annealed them. VASP, in r²SCAN+rVV10 without spin, then relaxed each glass's atoms and volume at 0 K. The melts were cooled under a load, which was chosen to bring six trial glasses near their measured densities. So fast a quench leaves more disorder than a real glass has, and the composition may really crystallise or unmix.", "cell": "Number 2 of 6. One cell's values scatter about the glass's.", "atoms_in_the_cell": {"As": 48, "Te": 52}, "structure": {"method": "A learned potential's quench, last relaxed in r²SCAN+rVV10 by our DFT code.", "cubic_cell_side_angstrom": 14.678, "positions_angstrom": {"As": [[11.83, 4.88, 6.21], [7.9, 9.5, 1.02], [8.65, 3.09, 12.53], [6.69, 5.5, 0.25], [7.05, 4.76, 9.4], [5.81, 2.7, 8.76], [5.46, 10.66, 3.33], [5.45, 9.14, 1.31], [5.33, 8.11, 8.79], [14.22, 10.4, 5.54], [11.02, 10.21, 4.07], [4.95, 12.06, 14.14], [3.37, 5.7, 10.63], [7.9, 11.15, 2.89], [4.68, 14.67, 6.98], [0.51, 12.72, 8.55], [13.28, 4.62, 1.72], [14.26, 5.23, 9.54], [2.94, 8.19, 10.73], [5.78, 5.67, 11.32], [6.76, 1.02, 3.99], [1.82, 5.91, 2.94], [11.6, 11.67, 11.48], [12.87, 9.63, 2.51], [11.61, 12.58, 4.01], [3.69, 3.58, 7.7], [2.51, 12.29, 13.96], [13.87, 11.75, 3.46], [6.27, 2.25, 1.76], [12.67, 11.81, 13.74], [14.23, 10.39, 8.37], [4.77, 13.25, 10.43], [14.63, 4.5, 3.84], [6.58, 7.97, 10.91], [13.58, 6.35, 5.13], [6.71, 6.41, 7.57], [8.04, 3.94, 1.57], [10.69, 5.64, 8.29], [12.95, 0.85, 13.97], [12.12, 9.12, 5.94], [7.95, 0.72, 0.62], [0.8, 8.64, 4.36], [14.55, 14.13, 0.68], [9.54, 2.62, 0.12], [6.64, 11.59, 10.27], [2.43, 8.1, 6.14], [9.69, 5.28, 11.94], [2.15, 0.08, 14.42]], "Te": [[2.27, 2.1, 11.17], [5.08, 2.38, 11.28], [7.46, 3.08, 5.6], [13.23, 3.7, 11.54], [4.77, 8.78, 12.62], [9.06, 7.67, 7.83], [5.53, 14.25, 12.69], [12.14, 2.27, 2.05], [11.95, 5.35, 13.28], [10.53, 1.63, 11.36], [5.09, 4.63, 3.95], [2.06, 1.66, 8.46], [7.87, 10.9, 13.41], [6.16, 10.49, 7.9], [1.34, 3.46, 14.16], [0.97, 5.95, 6.78], [8.51, 9.33, 4.65], [14.47, 0.95, 2.86], [0.66, 7.79, 12.11], [11.54, 9.76, 0.25], [11.38, 6.31, 2.48], [11.43, 13.35, 6.54], [14.29, 14.34, 11.93], [3.81, 2.16, 5.45], [11.17, 13.73, 0.09], [3.25, 12.98, 5.62], [6.77, 13.46, 6.03], [0.59, 13.71, 6.1], [12.53, 7.16, 9.36], [2.34, 10.28, 3.0], [2.58, 11.99, 11.36], [9.03, 0.22, 2.97], [9.53, 4.64, 3.77], [8.12, 13.5, 9.25], [5.42, 13.42, 1.69], [0.34, 7.01, 1.07], [8.59, 6.89, 13.79], [9.34, 13.77, 11.82], [9.76, 9.76, 11.7], [11.14, 10.56, 7.87], [3.11, 3.95, 1.7], [13.16, 14.26, 9.31], [11.54, 1.41, 5.58], [1.47, 9.48, 0.41], [14.12, 10.38, 11.12], [2.23, 9.92, 8.01], [2.86, 14.37, 2.27], [6.38, 6.93, 2.62], [2.59, 5.76, 13.18], [5.65, 8.67, 5.1], [13.36, 3.41, 7.71], [9.45, 2.01, 7.28]]}}, "density": {"method": "The volume that VASP's r²SCAN+rVV10 gave after the learned potential's quench.", "known_error": "It was about 4% under the measured density in 32 chalcogenide glasses and films.", "g_per_cm3": 5.37}, "thermal_conductivity": {"method": "Calculated by the harmonic theory of Allen and Feldman, in r²SCAN+rVV10 without spin, by our plane-wave PAW DFT code. That relaxed the cell's atoms again at its volume, to 0.003 eV/Å, and found its force constants by perturbation theory, at 300 eV and Γ. They were interpolated to 4×4×4 wavevectors, with the long-ranged forces of the Born charges. A mode's diffusivity sums its couplings to the others by the heat flux, and we gave that sum's delta function a Gaussian's standard deviation of 0.32 meV, which is four spacings of the lower half of the modes. The modes have Bose–Einstein statistics, and the structure is frozen at every temperature. Anharmonicity, the long free paths of sound waves, any electrons' heat and a film's interfaces are left out.", "known_error": "It usually reads low, and it failed its check on changes. For about 35 chalcogenide glasses and films at room temperature, it gave a median of about 0.75 of the measured value, and 0.6 to 1.15 for eight in ten. Most bulk selenides read about 0.7, as did Ge₂Sb₂Te₅, the best-measured film, while one laboratory's films and two Te-rich glasses mostly read high. It followed the changes among bulk Ge–Ga–Se glasses, but among like tellurides it did worse than assuming none. Other temperatures are unchecked, and many such glasses soften or crystallise below 600 K.", "at_300_k_w_per_m_k": 0.14, "along_x_y_and_z_at_300_k_w_per_m_k": [0.132, 0.131, 0.157], "by_temperature_w_per_m_k": {"100 K": 0.131, "150 K": 0.136, "200 K": 0.138, "250 K": 0.139, "300 K": 0.14, "400 K": 0.141, "500 K": 0.141, "600 K": 0.141}}, "dielectric_response": {"method": "Perturbation theory in r²SCAN+rVV10 by our DFT code, on one shifted k-point, with the ions' part from the harmonic modes at Γ. One soft mode can dominate that part in a cell.", "known_error": "These weren't checked against measurements, and defect levels in a quenched cell's gap can inflate them. In 99 chalcogenide cells the electronic constant was a median 6% above that of a method in VASP, and the static one 9%. In this cell, the program warned that the k-points may be too few for this response.", "electronic_dielectric_constant": 20.1, "static_dielectric_constant": 39.2, "mean_born_charges_e": {"As": 0.59, "Te": -0.54}}, "run_times": ["r²SCAN+rVV10 relaxation, perturbation theory with a field and Allen–Feldman sums in our DFT code (100 atoms): 2,323 s on 16 vCPUs (AMD EPYC)."]}